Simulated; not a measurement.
{"formula": "Yb(OH)2Cl", "space_group": "Pnma", "property": "electric field gradients and quadrupole couplings", "method": {"name": "r²SCAN+rVV10", "program": "dft", "known_error": "In our tests on 74 crystals, none a known magnet or with a U, 83 quadrupole couplings lay typically 10% from the measured ones, but small ones can be far off, and in four salts with nearly degenerate d orbitals Fe's Mössbauer splittings were mostly 1.6 to 3 times too large."}, "notes": ["The gradients are for atoms at rest. Vzz is the tensor's principal value of largest size. A coupling is the size of eQVzz/h, for the isotope's tabulated quadrupole moment Q (Stone, IAEA, INDC(NDS)-0833, 2021). A site's number counts its element's sites in the structure's order.", "Spin–orbit coupling is left out, which can move the gradients at and beside Yb. In our tests it moved some heavy elements' by next to nothing, and Bi's in Bi₂Se₃ by over half.", "The gradients are those of the magnetic state, whose order, uneven filling of the orbitals or slight distortion can give a site a gradient or an asymmetry that the structure's symmetry forbids. Where it makes a site's atoms differ, the largest is given. An NQR line leaves out the hyperfine field of that order, which would split it.", "Our tests had no ²H. Where water or a CH₃, NH₃ or NH₄ group turns, a measured coupling is an average, and can be far smaller.", "The remaining notes are on the crystal's structure and ground state.", "r²SCAN binds trivalent Yb too weakly, by about 0.6 eV for each Yb atom beyond its usual error, and divalent YbCl₂ by 0.4, in our tests against measurement. It also puts Yb's filled 4f levels too high, which narrows the gap of a compound of divalent Yb or closes it.", "Beside the open 4f shell of trivalent Ce, Eu or Yb, the gap in r²SCAN+rVV10 usually opens at the 4f levels, and was 4 to 8 times too narrow in our tests on five oxides.", "r²SCAN+rVV10 can choose the wrong magnetic order, or give one to a crystal that really has none."], "structure": {"cell": {"a": 12.559, "b": 3.53, "c": 6.11}, "sites": [["Yb", "4c", 0.0546, 0.25, 0.2515], ["O", "4c", 0.0453, 0.25, 0.8678], ["O", "4c", 0.4185, 0.25, 1.0014], ["H", "4c", 0.1165, 0.25, 0.8063], ["H", "4c", 0.3453, 0.25, 0.0515], ["Cl", "4c", 0.2869, 0.25, 0.6054]], "relaxed_in": "r²SCAN+rVV10", "starting_structure": "a calculated one from the Materials Project"}, "values": {"sites": {"Yb": {"Vzz_1e21_V_per_m2": null}, "O1": {"Vzz_1e21_V_per_m2": 11.2, "asymmetry": 0.0, "isotope": "17O", "quadrupole_coupling_size_MHz": 6.94, "highest_NQR_line_MHz": 2.08}, "O2": {"Vzz_1e21_V_per_m2": 10.9, "asymmetry": 0.11, "isotope": "17O", "quadrupole_coupling_size_MHz": 6.73, "highest_NQR_line_MHz": 2.01}, "H1": {"Vzz_1e21_V_per_m2": 4.06, "asymmetry": 0.0, "isotope": "2H", "quadrupole_coupling_size_MHz": 0.28, "highest_NQR_line_MHz": 0.211}, "H2": {"Vzz_1e21_V_per_m2": 4.09, "asymmetry": 0.01, "isotope": "2H", "quadrupole_coupling_size_MHz": 0.282, "highest_NQR_line_MHz": 0.213}, "Cl": {"Vzz_1e21_V_per_m2": -5.03, "asymmetry": 0.48, "Vzz_axis": "at 88° to the line to its nearest atom, an H", "isotope": "35Cl", "quadrupole_coupling_size_MHz": 9.94, "highest_NQR_line_MHz": 5.16}}}, "ground_state": {"method": "r²SCAN+rVV10", "program": "dft", "energy_above_hull_meV_per_atom": 0, "magnetic_order": "antiferromagnetic"}, "notes_on_the_results": {"notes": ["In 10²¹ V/m², Vzz comes out as +14.5 (asymmetry 0.17) at Yb. That isn't given as a value, since the f shell may be partly filled, and this calculation can't be relied on for which of its orbitals are filled.", "By Löwdin's projections, Cl's p orbital along the axis of Vzz holds 1.88 electrons, and the two across it 1.80 each on average. These counts move charge from anions to cations, so they compare only between sites with like neighbours, and to about 0.03 electron. In our tests an imbalance of under 0.2 electron followed the gradient poorly."]}, "run_times": {"this_property": ["r²SCAN+rVV10 single point with electric field gradients (24 atoms, 162 k-points, spin-polarised): 2.4 min on 16 vCPUs (AMD EPYC).", "r²SCAN+rVV10 single point (24 atoms, 162 k-points, spin-polarised): 3.1 min on 16 vCPUs (AMD EPYC).", "Together these used 88 vCPU-minutes."]}}